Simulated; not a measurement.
{"formula": "Co3InSnS2", "space_group": "R-3m", "property": "band gap", "method": {"name": "HSE06, without phonons or spin–orbit coupling, but for the values that name the coupling", "program": "dft", "known_error": "In our tests HSE06 closed several narrow gaps, of up to 0.3 eV, and an optical one of 0.75 eV. A zero can also be false where the real crystal has a lower symmetry."}, "notes": ["The calculation keeps the crystal's symmetry, so it could miss a gap that needs orbitals or charges to order, or atoms to pair.", "The remaining notes are on the crystal's structure and ground state.", "A crystal with this formula and space group has been made, but this one began from another, predicted structure, and needn't have the same arrangement of atoms.", "r²SCAN puts the magnetic metals Cr, Fe and Co too low in energy beside many of their compounds, so this crystal's energy above the hull may be too high."], "values": {"band_gap_eV": 0.0, "band_gap_with_spin_orbit_eV": 0.0}, "structure": {"cell": {"a": 5.336, "c": 13.134}, "sites": [["Co", "9d", 0.5, 0, 0.5], ["In", "3b", 0, 0, 0.5], ["Sn", "3a", 0, 0, 0], ["S", "6c", 0, 0, 0.2787]], "relaxed_in": "r²SCAN", "starting_structure": "a calculated one from the Open Quantum Materials Database"}, "ground_state": {"method": "r²SCAN", "program": "dft", "energy_above_hull_meV_per_atom": 62, "band_gap_eV": 0.0, "band_gap_with_spin_orbit_eV": 0.0, "magnetic_order": "none"}, "notes_on_the_results": {"notes": ["The valence and conduction bands overlap, by at least 0.43 eV.", "When HSE06 is made self-consistent with spin–orbit coupling, any gap is still under 0.05 eV.", "The remaining notes are on the crystal's structure and ground state.", "Another structure of this formula, one from the Materials Project in space group R-3m too but with its atoms arranged differently, lies 28 meV per atom below the crystal."]}, "run_times": {"this_property": ["HSE06 single point with band energies (7 atoms, 5×5×5 k-mesh, bands at 5 k-points): 15 s on 16 vCPUs (AMD EPYC).", "HSE06 single point (7 atoms, 5×5×5 k-mesh): 9 s on 16 vCPUs (AMD EPYC).", "HSE06+SOC single point with band energies (7 atoms, 5×5×5 k-mesh, bands at 2 k-points): 2.3 min on 16 vCPUs (AMD EPYC).", "Together these used 44 vCPU-minutes."]}}